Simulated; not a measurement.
{"formula": "ZnAuF5", "space_group": "P-1", "property": "phonon spectrum", "method": {"name": "harmonic phonons by finite displacements in r²SCAN", "program": "The DFT code for the forces and phonopy 4.13 for the interpolation, with our own scripts for the force constants and sums", "known_error": "In our tests of r²SCAN on insulators without moments, the highest optical frequency at Γ, without any longitudinal shift, was typically 1.3% from the measured one (91 crystals) and the entropy at 298 K 1.2% (62), with nine in ten within about 6 and 4%, but one soft polar mode was 30% too low."}, "notes": ["The force constants are from frozen waves at 8 distinct wavevectors, on a superlattice that is at least 7 Å across.", "The LO–TO splitting is from Born charges and ε∞ found by perturbation theory with r²SCAN.", "The optical frequencies at Γ are without the shift of the longitudinal modes.", "The sums over the modes are given whether or not the crystal survives to each temperature, and leave out anharmonicity and thermal expansion.", "An instability between the calculated wavevectors could be missed, as could a weak one to a uniform strain.", "The Debye temperature is that of a Debye spectrum with the same mean frequency, and can lie far from the usual one, which rests on the sound waves.", "The dispersion's lines are in the reciprocal axes of the conventional cell, and run from Γ up to the wave that doubles the primitive cell. A point with * is interpolated, which is least sure for the lowest branches, and can make a real mode imaginary. At ζ = 0 the longitudinal modes have their shift for that direction. On a superlattice under 10 Å across, a low mode with * can be off by half or more, as one was in our test of HfVGe.", "Wavevectors q are in the reciprocal axes of the conventional cell.", "The values leave out spin–orbit coupling.", "The remaining notes are on the crystal's structure and ground state.", "In our tests on compounds of Rh, Ir, Pd, Pt or Au with oxygen or a halogen, the gap in r²SCAN was typically 30 to 50% narrower than HSE06's, which may itself be too wide."], "caution": "Some of these results are doubtful; see the notes after them.", "values": {"has_imaginary_modes": null, "highest_frequency_cm-1": 643, "optical_frequencies_at_gamma_cm-1": [99, 125, 127, 142, 146, 163, 171, 213, 220, 225, 250, 296, 308, 540, 553, 575, 580, 588], "highest_longitudinal_frequency_at_gamma_cm-1": 643, "frequencies_at_zone_boundary_cm-1": {"q = (1/2, 1/2, 1/2)": [22, 66, 71, 83, 112, 146, 146, 155, 162, 210, 230, 240, 243, 291, 300, 315, 468, 566, 575, 590, 594], "q = (0, 0, 1/2)": [32, 55, 67, 76, 94, 108, 122, 161, 170, 202, 220, 235, 242, 281, 283, 294, 542, 564, 566, 583, 636], "q = (1/2, 0, 0)": [40, 46, 68, 84, 104, 150, 160, 166, 183, 195, 213, 236, 251, 285, 300, 321, 500, 540, 572, 591, 596], "q = (0, 1/2, 1/2)": [48, 49, 55, 84, 108, 129, 132, 150, 167, 173, 189, 231, 246, 253, 295, 309, 554, 557, 577, 580, 601], "q = (1/2, 0, 1/2)": [50, 73, 84, 85, 109, 135, 147, 148, 184, 216, 235, 248, 258, 275, 292, 307, 463, 549, 567, 580, 628], "q = (0, 1/2, 0)": [52, 63, 73, 83, 91, 96, 125, 151, 173, 190, 220, 240, 262, 271, 277, 304, 548, 560, 566, 583, 618], "q = (1/2, 1/2, 0)": [60, 70, 85, 87, 109, 118, 136, 155, 178, 228, 230, 237, 265, 278, 290, 308, 466, 549, 566, 580, 634]}, "dispersion_cm-1": {"(ζ, 0, 0)": {"ζ = 0": [0, 0, 0, 101, 125, 128, 142, 148, 165, 171, 213, 224, 231, 250, 297, 320, 540, 575, 580, 587, 598], "ζ = 1/8*": [16, 20, 45, 116, 121, 124, 150, 154, 165, 174, 210, 223, 233, 251, 296, 318, 540, 565, 578, 588, 601], "ζ = 1/4*": [30, 33, 66, 97, 115, 143, 158, 164, 181, 186, 216, 221, 238, 251, 295, 316, 535, 546, 576, 589, 601], "ζ = 3/8*": [38, 42, 74, 82, 108, 148, 160, 165, 184, 192, 216, 234, 251, 271, 296, 316, 513, 540, 573, 590, 599], "ζ = 1/2": [40, 46, 68, 84, 104, 150, 160, 166, 183, 195, 213, 236, 251, 285, 300, 321, 500, 540, 572, 591, 596]}, "(0, ζ, 0)": {"ζ = 0": [0, 0, 0, 99, 125, 127, 142, 146, 171, 204, 213, 223, 238, 250, 301, 315, 540, 557, 580, 580, 618], "ζ = 1/8*": [15, 20, 24, 96, 120, 124, 142, 149, 171, 193, 219, 228, 240, 253, 298, 314, 541, 557, 578, 580, 618], "ζ = 1/4*": [29, 40, 47, 88, 109, 118, 137, 152, 172, 186, 220, 235, 248, 259, 292, 310, 544, 558, 575, 581, 618], "ζ = 3/8*": [43, 58, 66, 81, 95, 108, 129, 151, 173, 188, 220, 239, 259, 265, 283, 306, 546, 559, 570, 582, 618], "ζ = 1/2": [52, 63, 73, 83, 91, 96, 125, 151, 173, 190, 220, 240, 262, 271, 277, 304, 548, 560, 566, 583, 618]}, "(0, 0, ζ)": {"ζ = 0": [0, 0, 0, 99, 125, 129, 142, 146, 164, 211, 213, 223, 233, 250, 297, 315, 540, 553, 579, 580, 639], "ζ = 1/8*": [9, 21, 27, 94, 119, 129, 134, 154, 165, 208, 216, 223, 236, 254, 295, 313, 541, 554, 577, 582, 638], "ζ = 1/4*": [18, 41, 51, 80, 107, 122, 129, 159, 167, 204, 220, 224, 240, 263, 290, 308, 542, 556, 574, 583, 637], "ζ = 3/8*": [26, 57, 64, 71, 97, 114, 125, 161, 169, 203, 220, 231, 243, 274, 285, 300, 542, 560, 570, 583, 636], "ζ = 1/2": [32, 55, 67, 76, 94, 108, 122, 161, 170, 202, 220, 235, 242, 281, 283, 294, 542, 564, 566, 583, 636]}}, "density_of_states": {"bin_width_cm-1": 40, "percent_of_modes": [2, 13, 10, 12, 10, 11, 9, 10, 0, 0, 0, 1, 2, 6, 11, 5, 0]}, "mean_frequency_cm-1": 266, "mean_frequency_by_element_cm-1": {"Zn": 189, "Au": 146, "F": 305}, "debye_temperature_of_the_mean_frequency_K": 509, "widest_gap_cm-1": 135, "branch_groups": [{"branches": 16, "range_cm-1": [0, 328], "kinetic_energy_percent": {"F": 65, "Zn": 18, "Au": 17}}, {"branches": 5, "range_cm-1": [463, 643], "kinetic_energy_percent": {"F": 91}}], "zero_point_energy_meV_per_atom": 49.4, "vibrational_free_energy_meV_per_atom": {"50 K": 49, "100 K": 45, "200 K": 30, "298 K": 6, "600 K": -108, "1000 K": -317}, "vibrational_entropy_J_per_K_mol_atoms": {"50 K": 3.4, "100 K": 9.4, "200 K": 19.9, "298 K": 27.7, "600 K": 43.6, "1000 K": 55.9}, "isochoric_heat_capacity_J_per_K_mol_atoms": {"50 K": 5.8, "100 K": 11.9, "200 K": 18.2, "298 K": 21.1, "600 K": 23.8, "1000 K": 24.5}, "isochoric_specific_heat_at_298_K_J_per_g_K": 0.412, "mean_on_site_force_constant_N_per_m": {"Zn": 179, "Au": 558, "F": 143}, "rms_displacement_along_one_axis_at_298_K_Å": null, "rms_displacement_along_one_axis_at_0_K_Å": null, "rms_displacement_by_axis_at_298_K_Å": null}, "structure": {"cell": {"a": 3.826, "b": 4.987, "c": 5.479, "alpha": 91.11, "beta": 98.07, "gamma": 109.31}, "sites": [["Zn", "1a", 0, 0, 0], ["Au", "1g", 0, 0.5, 0.5], ["F", "1d", 0.5, 0, 0], ["F", "2i", 0.1414, 0.3699, 0.8165], ["F", "2i", 0.1875, 0.2345, 0.3429]], "relaxed_in": "r²SCAN", "starting_structure": "a calculated one, made by putting other elements into a structure from the Materials Project or the Crystallography Open Database and relaxing it with the learned potential PET-OMat"}, "ground_state": {"method": "r²SCAN", "program": "dft", "energy_above_hull_meV_per_atom": 11, "magnetic_order": "none"}, "notes_on_the_results": {"notes": ["The zone's boundary is listed only where a wave doubles the cell. The softest mode there has 100% of its kinetic energy on F. F moves furthest.", "A mode at Γ or on the zone's boundary is too soft, beside the calculation's noise, to be sure of its frequency or that it's real, so the displacements are unsettled and may be far off, and the sums at 50 to 200 K are less sure than the rest."]}, "run_times": {"this_property": ["r²SCAN single point, 31 runs (7 atoms, 288 k-points): 15 to 19 s each on 4 vCPUs (AMD EPYC), summing to 9.1 min.", "r²SCAN single point, 87 runs (14 atoms, 144 k-points): 6 to 13 s each on 16 vCPUs (AMD EPYC), summing to 16 min.", "r²SCAN DFPT permittivity and Born charges with their ground state (7 atoms, 168 k-points, further k-points of its own for the field's response): 23 s on 16 vCPUs (AMD EPYC).", "phonopy, phonon spectrum and thermal properties from given force constants (7 atoms): 3 s on 4 vCPUs (AMD EPYC).", "phonopy, phonon density of states from given force constants (7 atoms): 2 s on 4 vCPUs (AMD EPYC).", "phonopy, phonon dispersion from given force constants (7 atoms): 2 s on 4 vCPUs (AMD EPYC).", "Together these used 4.9 vCPU-hours."]}}